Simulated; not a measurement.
{"formula": "HgBeS2", "space_group": "Pna2_1", "property": "lattice thermal conductivity", "of": {"temperature_K": 600}, "method": {"name": "the phonons' Boltzmann equation with three-phonon, four-phonon and isotope scattering, and wave-like tunnelling between branches, on forces from r²SCAN", "program": "The DFT code, phono3py 4.13 and FourPhonon 1.3, with our own scripts for the force constants", "known_error": "In our test of r²SCAN near 300 K on 7 crystals with such strongly damped phonons, it was typically a factor of 1.4 from the measured value, and mostly too low."}, "notes": ["Hg and Be are ordered here on sites with like surroundings, over which a real sample may mix them at random. The conductivity is the ordered model's. Scattering by disorder is left out, so the disordered alloy's may be several times lower, above all where it mixes unlike masses.", "The conductivity is a mean over directions, for the perfect lattice as it is at 0 K, whether or not that survives to this temperature.", "The force constants were fitted to the forces in 86 randomly displaced supercells, with Born charges found by perturbation theory with r²SCAN.", "The strongest bonds set the cubic forces' share, which says little of a loosely held atom.", "The carriers' medians are weighted by the heat that each mode carries, and that of the free path needn't be the product of the other two. These medians follow whichever modes still carry the heat, so more scattering can raise them.", "Branches are counted from the lowest at each wavevector.", "The phonons' mesh has 441 wavevectors, and a listed mode's share of the heat is that of all its equivalent wavevectors together. The modes nearest Γ also stand for the longer waves that the mesh misses, so their shares, and those of the lowest frequencies, depend on the mesh. The four-phonon rates are sampled at random, so the lifetime and share of a mode that is scattered mostly that way can be far off.", "Tunnelling between branches is in the conductivity, and is left out of the shares of the heat and of the medians.", "Wavevectors q are in the reciprocal axes of the conventional cell.", "The values leave out spin–orbit coupling.", "The remaining notes are on the crystal's structure and ground state.", "The gap in r²SCAN is typically 20 to 30% too narrow, by our tests."], "caution": "Some of these results are doubtful; see the notes after them.", "values": {"conductivity_W_per_m_K": 0.98, "conductivity_by_axis_W_per_m_K": {"a": 0.98, "b": 1.0, "c": 0.94}, "isotopically_pure_conductivity_W_per_m_K": 0.98, "conductivity_in_100_nm_grains_W_per_m_K": 0.82, "frequency_below_which_heat_is_carried_in_100_nm_grains_cm-1": {"50%": 52, "90%": 241}, "percent_of_heat_by_the_lowest_three_branches_in_100_nm_grains": 43, "lattice_thermal_diffusivity_mm2_per_s": 0.48, "isochoric_heat_capacity_MJ_per_m3_K": 2.05, "heat_carriers": {"median_free_path_nm": 13, "median_speed_km_per_s": 1.9, "median_lifetime_ps": 7.6, "percent_of_heat_capacity_that_carries_half_the_heat": 0.44}, "frequency_below_which_heat_is_carried_cm-1": {"50%": 30, "90%": 206}, "percent_of_heat_by_frequency_cm-1": {"0 to 50": 61, "50 to 100": 8, "100 to 150": 6, "150 to 200": 14, "200 to 250": 4, "250 to 300": 3, "over 300": 4}, "percent_of_heat_by_branch": {"1": 22, "2": 20, "3": 13, "4": 1, "5": 4, "6": 1, "7 to 48": 40}, "modes_that_carry_the_most_heat": [{"branch": 3, "at": "q = (0, 1/7, 0)", "equivalent_wavevectors": 2, "frequency_cm-1": 28, "speed_km_per_s": 4.1, "lifetime_ps": 27, "percent_of_heat": 6.6}, {"branch": 2, "at": "q = (0, 1/7, 0)", "equivalent_wavevectors": 2, "frequency_cm-1": 14, "speed_km_per_s": 2.2, "lifetime_ps": 50, "percent_of_heat": 3.5}, {"branch": 3, "at": "q = (1/7, 0, 0)", "equivalent_wavevectors": 2, "frequency_cm-1": 30, "speed_km_per_s": 3.1, "lifetime_ps": 18, "percent_of_heat": 3.4}, {"branch": 1, "at": "q = (0, 1/7, 1/9)", "equivalent_wavevectors": 4, "frequency_cm-1": 18, "speed_km_per_s": 1.9, "lifetime_ps": 33, "percent_of_heat": 3.1}, {"branch": 2, "at": "q = (1/7, 0, 0)", "equivalent_wavevectors": 2, "frequency_cm-1": 17, "speed_km_per_s": 2.0, "lifetime_ps": 42, "percent_of_heat": 3.1}, {"branch": 1, "at": "q = (1/7, 0, 0)", "equivalent_wavevectors": 2, "frequency_cm-1": 16, "speed_km_per_s": 2.0, "lifetime_ps": 40, "percent_of_heat": 3.0}, {"branch": 1, "at": "q = (0, 1/7, 0)", "equivalent_wavevectors": 2, "frequency_cm-1": 14, "speed_km_per_s": 2.1, "lifetime_ps": 43, "percent_of_heat": 2.9}, {"branch": 2, "at": "q = (0, 0, 1/9)", "equivalent_wavevectors": 2, "frequency_cm-1": 12, "speed_km_per_s": 2.0, "lifetime_ps": 50, "percent_of_heat": 2.8}], "heat_capacity_weighted_anharmonic_linewidth_percent_of_frequency": 6.2, "cubic_forces_at_classical_thermal_displacements_percent_of_harmonic": 29, "four_phonon_percent_of_heat_carrying_phonons_scattering": 26, "tunnelling_percent_of_conductivity": 28}, "structure": {"cell": {"a": 6.446, "b": 7.65, "c": 6.249}, "sites": [["Hg", "4a", 0.0867, 0.1249, 0], ["Be", "4a", 0.0701, 0.6254, 0.0065], ["S", "4a", 0.0507, 0.5936, 0.6683], ["S", "4a", 0.1122, 0.1553, 0.5956]], "relaxed_in": "r²SCAN", "starting_structure": "a calculated one from the Alexandria database"}, "ground_state": {"method": "r²SCAN", "program": "dft", "energy_above_hull_meV_per_atom": 44, "magnetic_order": "none"}, "notes_on_the_results": {"notes": ["The conductivity would be 33% higher without four-phonon scattering, and unchanged in the relaxation-time approximation.", "Our own correction for the longest sound waves, which phono3py's mesh samples poorly, gives 13% of the conductivity.", "The grains' walls are taken to scatter every phonon. The conductivity in grains includes 0.28 W/(m K) of tunnelling, which was calculated again with the walls' scattering added to the modes' widths.", "Tunnelling isn't calculated again for the mean values without four-phonon scattering and with one isotope of each element, but is held at 0.28 W/(m K).", "By the fitted force constants, the lowest optical mode at Γ is 36 cm⁻¹, moving the atoms mostly along a, with 95% of its kinetic energy on Hg; and the lowest mode of the waves that double the cell, at q = (0, 0, 1/2), is 33 cm⁻¹, moving the atoms mostly along a, with 92% of its kinetic energy on Hg. Under 40 cm⁻¹ the fit can be off by tens of cm⁻¹, and can hide a weak instability. A mode can be low because its atoms are heavy, so these shares needn't show which atom is held most loosely.", "At 600 K its phonons are strongly damped. Heat then also shifts their frequencies, which is left out, and can change the value by a third or more.", "A separate calculation of its harmonic spectrum, by frozen waves, found no imaginary mode at its own wavevectors."]}, "run_times": {"this_property": ["Drawing of randomly displaced supercells: 2 s on 4 vCPUs (AMD EPYC).", "r²SCAN single point, 90 runs: from 8 s (64 atoms, 4 k-points) to 27 s (80 atoms, 12 k-points) on 16 vCPUs (AMD EPYC), summing to 23 min.", "r²SCAN DFPT permittivity and Born charges with their ground state (16 atoms, 54 k-points, further k-points of its own for the field's response): 35 s on 16 vCPUs (AMD EPYC).", "phono3py and FourPhonon, phonon Boltzmann transport with three-phonon scattering and randomly sampled four-phonon processes, after a fit of force constants to given forces (16 atoms, 441 three-phonon q-points): 3.2 min on 16 vCPUs (AMD EPYC).", "Together these used 7.1 vCPU-hours."]}}